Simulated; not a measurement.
{"property": "core-level binding energies and their shifts (XPS)", "surface": "β-Si₃N₄(0001) with 6.0 NH₂ and 6.0 NH per nm²", "species": "TiF4 (titanium tetrafluoride), adsorbed whole. Its Ti is bonded to 1 N of the surface. It accepts 1 hydrogen bond.", "structure_from": "r²SCAN+rVV10 in our DFT code relaxed it, after a search with a learned potential. It's the lowest structure found in which the adsorbate stays whole, and its reactions, which may lead lower, weren't searched for. In that functional it lies at -1.26 eV from the clean slab and the free adsorbate.", "series": ["Core levels after adsorption of compounds of Ti on β-Si₃N₄(0001) with 6.0 NH₂ and 6.0 NH per nm², changing the ligands", "Core levels after adsorption of the compounds MF4 on β-Si₃N₄(0001) with 6.0 NH₂ and 6.0 NH per nm², changing the central atom M", "Core levels after adsorption of TiF4 on the metals, nitrides and oxides that meet in selective deposition, changing the surface"], "slab": "The slab was cut from the bulk crystal, with five atomic planes. Its lowest layers are held at the bulk's places, and their cut bonds are capped with H. Its top was annealed with the learned potential PET-MAD-S 1.6, and r²SCAN+rVV10 then chose among several forms. Here its cell has 45 Si, 69 N, 45 H, Ti and 4 F in all, on 1.50 nm², which makes 0.67 of the added species per nm². The crystal's own narrow channels run straight through the slab, to its held back.", "definition": "A binding energy is the energy that takes one electron out of that atom's core shell, with the other electrons relaxed and the nuclei held, as in the main line of an X-ray photoelectron spectrum (XPS). It counts from the clean face's vacuum level, with the substrate's own lines held where they are on the clean face, as spectra are aligned in practice. A measured spectrum counts from the sample's Fermi level, and so lies several eV lower, so it's the distances between the lines here, the substrate's included, that compare with one. A shift is this line less the other, so that a positive one is a higher binding energy. Its initial-state part is the change in the depth of the shell's Kohn–Sham level without a hole, and its final-state part is the rest, which is negative where the hole is better screened. Satellites, multiplets and vibrations are left out.", "method": "Plane-wave PAW DFT in VASP 6.6.1, in r²SCAN, HSE06 and PBEsol, all on that one structure, with a cutoff of 450 eV, real-space projectors, Gaussian smearing of 0.05 eV, the Γ point, and the Coulomb kernel cut off across the vacuum. The PAW files are Si_GW, N_GW, H, Ti_sv and F. Each energy is the difference of two self-consistent total energies, with and without the hole (ΔSCF). The hole is spherical and has no spin, and the rest of the core is frozen. The runs have no spin. The electron leaves the slab. Our own classical correction turns the thin slab, with a hole in every cell, into a thick solid with one hole. It treats the hole as a charge in a layered dielectric (after Komsa and Pasquarello, Phys. Rev. Lett. 110, 095505, 2013), whose permittivity is the slab's own answer to a field in r²SCAN. With a hole the bands' fillings are held, with few or no empty bands, so VASP's warnings of too few bands and of their order are expected. The energy is minimised until a step gains under 3 meV, or for at most 16 steps (twice, if those still gain over 30), in PBEsol from the ground state's orbitals, and then in each other functional from the last one's. That aims at the state which grows out of the ground state, though where the hole pulls an empty level down, electrons can drift into it. Charges are Bader's, from critic2, and count the hole's own. They're only a rough guide to a shift, since a hole makes its atom's basin swell, and the border between two atoms of one element moves easily. So a species' gain of Bader electrons overstates what the hole draws from the slab, most of all where its atom is bonded to the surface. A bond here is a distance within about 0.4 Å of the sum of two covalent radii.", "scale": "The calculation gives only differences, so each functional is made to match one measured line of each element, which no shift depends on: Ti 2p3/2 at 453.8 eV from the Fermi level in titanium (as given by the X-Ray Data Booklet), with HSE06 made to match r²SCAN on TiCl4 gas instead; F 1s at 694.31 eV in HF gas (as given by Beach, 1985); N 1s at 405.52 eV in NH3 gas (as given by Jana and Herbert, 2023); Si 2p3/2 at 107.1 eV in SiH4 gas (our estimate from the 107.3 eV that Ozaki et al., 2016 give for Si 2p, which we take for the doublet's centre). ", "known_errors": "Our lab check was on OH, water and small molecules on oxides, half of them on TiO₂. r²SCAN missed 14 measured shifts between two lines of one element in one sample by 0.30 eV on average, or 11% of their mean size (HSE06 by 0.31 eV and PBEsol by 0.29 eV), and by 1.1 at most, and had the right sign in 14 of the 14 of 0.2 eV or more. It missed 4 distances between lines of unlike elements by 0.34 eV on average, or 0.16% (HSE06 by 0.26 eV and PBEsol by 0.53 eV), and by 0.5 at most. That met our own marks. It had no case like this one, with such a species on this sort of substrate, so these values' errors may be larger. A transition metal's own line in a compound is less sure: r²SCAN missed 6 measured shifts of Ti, Cr, Fe and Co between gases by 0.45 eV on average, or 18% (HSE06 by 0.30 eV). The scale of Ti is set in a metallic crystal, and carries over to other materials less well. On such scales r²SCAN's binding energies of gases were off from measurements by -0.1 to +0.1 eV for Sn, -1.2 to -0.3 eV for Ti, -1.1 to -0.3 eV for Cr, +0.3 to +0.4 eV for Fe and +0.2 to +0.9 eV for Co (at most 0.3%), and no other element was tested. A distance between such a line and another element's has that error too, and shifts between like compounds should be surer. On the molecules by which we chose the PAW files, r²SCAN's shifts differed on average from those of all-electron PySCF, whose whole core relaxes, by 0.09 eV for Ti (3%; 3 molecules; 0.10 eV in the final-state part alone), 0.03 eV for F (3%; 8 molecules; 0.01 eV in the final-state part alone), 0.04 eV for N (1%; 8 molecules; 0.02 eV in the final-state part alone) and 0.18 eV for Si (7%; 6 molecules; 0.11 eV in the final-state part alone). In tests on a few insulators and semiconductors, a line moved by 0.03 eV on average and 0.16 at most with the holes twice as far apart, at the same coverage (21 holes, in PBEsol); by 0.03 eV on average and 0.10 at most with a thicker slab (9 holes, in PBEsol); by 0.01 eV on average and 0.08 at most with a finer k-mesh (15 holes, in PBEsol); by 0.03 eV on average and 0.13 at most with a cutoff of 600 eV and exact projectors (9 holes, in r²SCAN). Between our thin slabs of one compound, the distance of the substrate's own lines from each other varies by up to about 0.4 eV (0.7 in SrTiO₃). No shift of a surface species from a free molecule was checked against measurements, and such a one also has the error of the face's vacuum level. The lines are for this coverage, and include the field of the species in the other cells. In three PBEsol tests outside metals, a quarter of the coverage moved a line by 0.14 to 0.37 eV, or 14 to 27% of the species' change to the vacuum level. A line also depends on its structure: bonds 0.02 Å shorter moved one molecule's Hf 4f by 0.22 eV.", "substrate": {"about": "Its own lines are of a hole on one atom near the clean slab's middle, which is only 4 Å under its outermost atoms, moved by their initial-state shifts to the mean of that element's atoms there.", "binding_energy_eV": {"Si 2p3/2": {"r²SCAN": 104.67, "HSE06": 104.68, "PBEsol": 104.55}, "N 1s": {"r²SCAN": 400.42, "HSE06": 400.44, "PBEsol": 400.55}}, "standard_deviation_of_those_atoms'_levels_in_r²SCAN_eV": {"Si": 0.05, "N": 0.1}, "electronic_permittivity_in_the_slab's_middle_in_r²SCAN": 4.1, "change_of_the_vacuum_level_from_the_clean_face's_in_r²SCAN_eV": 1.01}, "lines": [{"line": "Ti 2p3/2", "atom": "Ti1", "which_is": "Ti in TiF4, bonded to 4 F, and to N of the surface", "atoms_like_it_with_itself": 1, "bond_lengths_ang": {"F": [1.76, 1.79, 1.82, 1.83], "surface N": [2.13]}, "height_over_the_clean_face's_outermost_heavy_atom_ang": 1.8, "binding_energy_eV": {"r²SCAN": null, "HSE06": null, "PBEsol": null}}, {"line": "F 1s", "atom": "F2", "which_is": "F in TiF4, bonded to Ti", "atoms_like_it_with_itself": 2, "bond_lengths_ang": {"Ti": [1.83]}, "height_over_the_clean_face's_outermost_heavy_atom_ang": 1.4, "binding_energy_eV": {"r²SCAN": 688.76, "HSE06": 688.75, "PBEsol": 688.73}, "shifts": [{"from": "free TiF4's F bonded to Ti", "eV": {"r²SCAN": -4.06, "HSE06": -4.1, "PBEsol": -4.08}, "initial-state_part_in_r²SCAN_eV": -2.67, "final-state_part_in_r²SCAN_eV": -1.39}], "in_r²SCAN": {"bader_charge_without_and_with_the_hole_e": [-0.69, 0.02], "species'_gain_of_bader_electrons_with_the_hole": 0.17, "correction_for_the_hole's_images_already_included_eV": 2.29}}, {"line": "F 1s", "atom": "F3", "which_is": "F in TiF4, bonded to Ti", "atoms_like_it_with_itself": 2, "bond_lengths_ang": {"Ti": [1.79]}, "hydrogen_bonds": ["accepted from N, 2.17 Å from the H"], "height_over_the_clean_face's_outermost_heavy_atom_ang": 2.2, "binding_energy_eV": {"r²SCAN": 689.23, "HSE06": 689.26, "PBEsol": 689.19}, "shifts": [{"from": "free TiF4's F bonded to Ti", "eV": {"r²SCAN": -3.59, "HSE06": -3.6, "PBEsol": -3.62}, "initial-state_part_in_r²SCAN_eV": -2.16, "final-state_part_in_r²SCAN_eV": -1.43}], "in_r²SCAN": {"bader_charge_without_and_with_the_hole_e": [-0.65, 0.03], "species'_gain_of_bader_electrons_with_the_hole": 0.24, "range_of_the_like_atoms'_initial-state_shifts_from_this_one_eV": [0.0, 0.22], "correction_for_the_hole's_images_already_included_eV": 2.33}}, {"line": "N 1s", "atom": "N4", "which_is": "surface N bonded to 2 H and Si, and to Ti of the species", "atoms_like_it_with_itself": 1, "bond_lengths_ang": {"H": [1.02, 1.02], "Si": [1.8], "species Ti": [2.13]}, "height_over_the_clean_face's_outermost_heavy_atom_ang": 0.0, "binding_energy_eV": {"r²SCAN": 403.22, "HSE06": 403.32, "PBEsol": 403.16}, "shifts": [{"from": "the substrate's own line", "eV": {"r²SCAN": 2.8, "HSE06": 2.88, "PBEsol": 2.6}, "initial-state_part_in_r²SCAN_eV": 2.11, "final-state_part_in_r²SCAN_eV": 0.69}], "in_r²SCAN": {"bader_charge_without_and_with_the_hole_e": [-1.57, -1.45], "correction_for_the_hole's_images_already_included_eV": 2.11}}], "agreement_of_the_functionals": {"shifts_whose_sign_they_agree_on": 3, "shifts_whose_sign_they_disagree_on": 0, "their_mean_span": "0.12 eV, or 3% of the shifts' mean size"}, "clean_face's_top_atoms'_binding_energies_in_r²SCAN_eV": ["N bonded to 2 H and Si, 0.0 Å deep: 402.16", "N bonded to H and 2 Si, 1.5 Å deep: 400.95", "N bonded to 3 Si, 1.2 Å deep: 400.59", "N bonded to 3 Si, 2.9 Å deep: 400.64"], "structure": {"about": "In Å, with z along the outward normal. The atoms with lines are numbered, and the rest of the species and the slab's nearest atoms follow.", "cell_ang": [[13.158, 0.0, 0.0], [-6.579, 11.395, 0.0], [0.0, 0.0, 22.0]], "atoms": ["Ti1 0.00 0.00 0.00", "F2 1.79 -0.09 -0.38", "F3 0.07 1.75 0.37", "N4 -0.06 -1.10 -1.82", "F 0.01 -1.03 1.42", "F -1.79 0.00 -0.29", "H 0.87 -1.49 -1.93", "H -0.69 -1.90 -1.79", "Si -0.51 -0.14 -3.28", "H -1.48 2.49 -0.94", "H 2.59 -0.41 -2.45", "H -3.38 -0.97 -1.56", "H 1.85 2.31 -0.95", "H -2.53 0.68 -2.59", "H 4.23 -0.23 -1.47", "H 0.91 -3.56 -2.66", "N 0.15 1.43 -3.02", "N 0.14 -3.45 -3.31", "N -2.19 0.03 -3.30", "N -0.08 -1.00 -4.70", "N 2.52 0.10 -3.31", "N 2.30 2.59 -1.82", "N -1.92 2.75 -1.82", "N -4.32 -1.24 -1.80", "Si 0.63 -2.58 -4.70", "Si 1.86 1.68 -3.20", "N 4.70 -1.06 -1.79", "H -4.85 -1.45 -0.97", "H 3.28 2.80 -1.68"]}, "run_times": ["the ground state of a slab in VASP, in PBEsol and then r²SCAN and then HSE06, with its answer to a field (164 atoms): 1,086 s on 16 vCPUs (AMD EPYC).", "a core hole of a slab in VASP, in PBEsol and then r²SCAN and then HSE06, 4 runs (164 atoms): 809 to 2,414 s each on 16 vCPUs (AMD EPYC, Intel Xeon).", "a core hole of a slab in VASP, in r²SCAN and then HSE06 (164 atoms): 2,826 s on 16 vCPUs (AMD EPYC)."]}